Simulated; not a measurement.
{"material": "amorphous Hf₅₁Y₂₈Al₂₁ oxynitride with 47% N", "nominal_atomic_percent": {"Al": 8.67, "Hf": 21.07, "N": 27.59, "O": 31.11, "Y": 11.57}, "how_its_cells_were_made": "The learned potential PET-MAD-S 1.6 cooled 6 melts of about 100 atoms (starting temperature 4400 to 4500 K) at 98 to 99 K/ps, with its pressure corrected to DFT's, to 45% of their starting temperature, and then to 300 K in a few ps. VASP, in r²SCAN+rVV10 without spin, then relaxed each glass's atoms and volume at 0 K. Springs kept the hot anions from pairing. So fast a quench leaves more disorder than a real glass has, and the composition may really crystallise or unmix.", "cell": "Number 1 of 6. One cell's values scatter about the glass's.", "atoms_in_the_cell": {"Al": 9, "Hf": 22, "N": 29, "O": 32, "Y": 12}, "structure": {"method": "A learned potential's quench, last relaxed in r²SCAN+rVV10 by our DFT code.", "cubic_cell_side_angstrom": 11.066, "positions_angstrom": {"Al": [[9.09, 4.56, 10.66], [5.04, 8.04, 0.19], [3.97, 5.02, 3.46], [10.85, 8.14, 6.45], [6.57, 2.56, 10.14], [5.87, 3.14, 7.12], [9.86, 7.19, 1.34], [0.73, 1.24, 0.5], [2.31, 0.97, 2.66]], "Hf": [[7.39, 8.65, 1.85], [5.98, 5.55, 9.52], [1.35, 6.18, 0.83], [6.6, 8.56, 8.99], [2.85, 5.76, 9.19], [9.22, 6.4, 3.89], [0.72, 3.51, 9.16], [10.4, 10.07, 1.95], [1.95, 9.36, 0.22], [8.71, 1.78, 1.69], [11.02, 4.83, 6.38], [2.46, 9.99, 5.39], [8.25, 3.08, 4.75], [5.03, 2.3, 3.69], [8.41, 10.48, 7.25], [4.0, 7.74, 2.72], [5.91, 8.07, 5.33], [5.41, 0.05, 6.54], [7.49, 0.17, 4.15], [0.67, 7.9, 3.45], [9.16, 2.5, 7.75], [0.39, 0.29, 8.48]], "N": [[4.46, 1.88, 7.05], [9.37, 0.62, 8.61], [2.01, 7.31, 10.19], [2.89, 5.91, 2.24], [0.73, 9.66, 9.54], [9.74, 1.94, 3.52], [1.4, 10.89, 1.49], [9.8, 3.85, 9.15], [6.51, 9.26, 0.08], [0.94, 4.13, 4.86], [8.42, 1.11, 5.85], [1.64, 4.71, 7.71], [4.03, 1.43, 2.14], [3.81, 8.99, 1.17], [6.47, 10.5, 8.18], [8.2, 10.55, 2.37], [10.89, 6.01, 2.47], [1.36, 1.61, 9.85], [1.65, 4.53, 10.71], [2.57, 8.35, 4.08], [4.92, 7.37, 9.59], [0.54, 8.25, 1.34], [0.15, 2.22, 7.15], [10.95, 6.82, 5.13], [10.05, 0.67, 0.65], [7.14, 4.26, 10.75], [9.03, 4.2, 6.25], [2.09, 0.83, 4.52], [4.29, 9.48, 6.17]], "O": [[5.62, 6.85, 1.4], [7.64, 6.92, 5.04], [2.12, 11.0, 7.35], [6.06, 4.84, 7.67], [8.19, 6.72, 1.88], [7.04, 2.08, 3.08], [7.14, 9.78, 5.55], [5.91, 8.68, 3.32], [5.56, 0.51, 4.52], [4.84, 2.01, 10.45], [3.7, 3.67, 4.54], [4.28, 4.58, 10.05], [7.67, 6.67, 9.27], [8.63, 9.06, 8.8], [1.47, 2.43, 1.73], [9.25, 8.79, 0.52], [10.03, 6.13, 10.95], [6.34, 3.19, 5.4], [1.53, 8.47, 6.58], [5.04, 4.06, 2.41], [7.22, 1.31, 0.16], [10.24, 9.81, 6.52], [9.39, 3.58, 1.08], [8.42, 4.59, 3.43], [0.17, 9.9, 3.88], [9.53, 8.26, 3.05], [3.39, 6.83, 7.54], [10.15, 6.96, 7.59], [7.03, 2.51, 8.4], [6.43, 7.67, 7.17], [3.6, 10.38, 9.96], [4.59, 6.42, 4.49]], "Y": [[3.45, 3.41, 0.74], [6.92, 4.98, 1.79], [10.77, 0.73, 5.09], [2.53, 6.5, 5.73], [10.35, 7.87, 9.59], [5.01, 0.03, 0.6], [2.91, 8.84, 8.37], [8.45, 10.68, 10.44], [8.01, 6.09, 7.15], [0.04, 3.76, 2.85], [2.32, 2.63, 5.96], [3.46, 1.19, 8.96]]}}, "density": {"method": "The volume that VASP's r²SCAN+rVV10 gave after the learned potential's quench.", "known_error": "It was 4% from the measured density (root mean square) in 45 oxide glasses and dense films.", "g_per_cm3": 7.54}, "thermal_conductivity": {"method": "Calculated by the harmonic theory of Allen and Feldman, in r²SCAN+rVV10 without spin, by our plane-wave PAW DFT code. That relaxed the cell's atoms again at its volume, to 0.003 eV/Å, and found its force constants by perturbation theory, at 500 eV and Γ. They were interpolated to 4×4×4 wavevectors, with the long-ranged forces of the Born charges. A mode's diffusivity sums its couplings to the others by the heat flux, and we gave that sum's delta function a Gaussian's standard deviation of 1.1 meV, which is four spacings of the lower half of the modes. The modes have Bose–Einstein statistics, and the structure is frozen at every temperature. Anharmonicity, the long free paths of sound waves, any electrons' heat and a film's interfaces are left out.", "known_error": "It usually reads low, and it failed its check on films. For about 55 bulk oxide glasses at room temperature, it gave a median 0.8 of the measured value, and 0.65 to 1.1 for eight in ten. About a quarter of those were measured as diffusivities, which we multiplied by our own heat capacities. For 19 oxide and nitride films the median was 0.8 too, but that range was 0.5 to 1.6, and it predicted the changes between one laboratory's films no better than assuming none. In–Zn and In–Ga–Zn oxides read 0.45 to 0.75, and no oxide of Hf or Zr could be checked. Other temperatures are nearly unchecked, and the cold values can be much lower still, as Si₃N₄'s was at 100 K.", "at_300_k_w_per_m_k": 0.783, "along_x_y_and_z_at_300_k_w_per_m_k": [0.767, 0.76, 0.823], "by_temperature_w_per_m_k": {"100 K": 0.382, "150 K": 0.526, "200 K": 0.638, "250 K": 0.722, "300 K": 0.783, "400 K": 0.862, "500 K": 0.906, "600 K": 0.932}}, "dielectric_response": {"method": "Perturbation theory in r²SCAN+rVV10 by our DFT code, on a shifted 2×2×2 mesh, with the ions' part from the harmonic modes at Γ. One soft mode can dominate that part in a cell.", "known_error": "These weren't themselves checked against measurements. In 356 oxide cells both constants were a median 2% above those of a method in VASP, whose static constant erred by about 25% against measured oxides. That one was 1.6 to 1.8 times too high for five of nine films with much La or Zr, and only 0.4 to 0.6 of the four highest measured constants, those of Nb₂O₅, SrTa₂O₆, LaLuO₃ and a bismuth borate.", "electronic_dielectric_constant": 5.36, "static_dielectric_constant": 22.1, "mean_born_charges_e": {"Al": 2.83, "Hf": 4.65, "N": -3.14, "O": -2.58, "Y": 3.82}}, "run_times": ["r²SCAN+rVV10 relaxation, perturbation theory with a field and Allen–Feldman sums in our DFT code (104 atoms): 911 s on 16 vCPUs (AMD EPYC)."]}